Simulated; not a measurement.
{"material": "Ta₅Sb₄ on AlP(110)", "family": "metallic compounds on III–V and II–VI semiconductors", "design": {"semiconductor": "AlP", "face": "(110)", "contact": "Ta5Sb4"}, "name": "Ta₅Sb₄ on AlP(110)", "semiconductor": "AlP", "semiconductor_face": "(110)", "contact": "Ta5Sb4", "contact_structure": "relaxed from COD 2008329", "contact_space_group": "I4/m", "spin": "none, so any magnetic order is left out", "terminating_element": null, "segregated_element": null, "method": "Periodic cells of alternating semiconductor and contact, each with two interfaces and its own orientation of the contact, which takes the strain. The learned potential PET-MAD chose each cell's endings and arrangement. Our DFT code then relaxed all but the semiconductor's middle in r²SCAN (PAW, 480 eV). A barrier joins r²SCAN's Fermi level to the bulk's HSE06 band edges through the electrostatic potential in that middle, with spin–orbit coupling in the valence edge. It and the interface energy are means of the cell's two interfaces. The interface energy is against the bulk semiconductor and the strained contact, whose strain energy is the learned potential's, at the chemical potentials given, which are in the middle of any range that is left free, and against the pure element for any added atoms. That with no reservoir has each cell at the potentials that favour it least, of those that the two crystals allow. A relaxation has settled once its forces are under 0.12 eV/Å and the next step promises under 0.03 eV, or once they are under 0.35 eV/Å and two steps have gained under 0.03 eV.", "check_against_measurements": {"summary": "This method failed its comparison with measurements on such contacts. Against 47 published barriers of cleanly laid contacts on III–V crystals, nearly all pure metals and two on an antimony-covered face, it was 0.30 eV off (root mean square), and 0.19 eV too low on average. The difference between two contacts on one crystal was 0.22 eV off, which is worse than the 0.17 eV of predicting none, though the difference between two semiconductors under one metal did beat that. These compounds, the ordered alloys and interface energies are unchecked. So these values are this method's, and aren't known to be a real contact's.", "properties": {}}, "notes": ["with one cell, the barrier is that of the arrangement found, and another search could give a different one", "every interface is clean and at 0 K; the search lets the outer 3 to 4 Å of each crystal mix, which for a reactive metal can take up most or all of the contact, as that may be only 11 Å thick", "the search is short and can miss the lowest arrangement, and the barriers have no image lowering or band bending", "the k-mesh is shifted to leave out the zone's centre, so states at a band's very edge aren't sampled; a negative barrier means that the Fermi level lies in the band, and its size is rough", "VASP supplied the band edges' small steps from the k-mesh to the true extrema, and the spin–orbit shift"], "electron_barrier_eV": 0.83, "hole_barrier_eV": 1.43, "hse06_band_gap_eV": 2.26, "interface_energy_J_per_m2": 1.23, "interface_energy_with_no_reservoir_J_per_m2": 1.23, "values_are": "means over the cells", "cells_without_a_result": 0, "barrier_standard_error_eV": 0.14, "barrier_standard_error_is": "from the 0.14 eV by which such a contact's cells usually scatter", "chemical_potentials_against_the_elements_eV": {"Al": -0.75, "P": -0.75, "Ta": -0.19, "Sb": -0.23}, "cells": [{"contact_face": "(110)", "contact_strains_percent": [6.2, 2.2], "area_angstrom2": 84.7, "formula": "Al56P56Sb24Ta30", "electron_barrier_eV": 0.83, "hole_barrier_eV": 1.43, "interface_energy_J_per_m2": 1.23, "k_mesh": [4, 4, 1], "largest_force_eV_per_angstrom": 0.067, "relaxation_settled": true, "thickest_mixed_layer_angstrom": 0.0, "contact_atoms": 54, "contact_atoms_over_3.6_angstrom_from_the_semiconductors": 36, "structure_from_the_learned_potential": {"lattice_angstrom": [[7.738, 5.472, 0.0], [-7.738, 5.472, 0.0], [4.624, 0.913, 41.51]], "species": ["Ta", "Ta", "Ta", "Ta", "Ta", "Ta", "Ta", "Ta", "Ta", "Sb", "Sb", "Sb", "Ta", "Ta", "Ta", "Sb", "Sb", "Sb", "P", "Al", "Al", "P", "P", "P", "Al", "Al", "P", "P", "P", "Al", "Al", "P", "Al", "Al", "Al", "Al", "Al", "Al", "P", "P", "P", "P", "Al", "P", "Al", "P", "Al", "P", "Al", "P", "Al", "P", "Al", "P", "Al", "P", "Al", "P", "Al", "P", "Al", "P", "Al", "P", "Al", "P", "Al", "P", "Al", "P", "Al", "P", "Al", "P", "Al", "P", "Al", "P", "Al", "P", "Al", "P", "Al", "P", "Al", "P", "Al", "P", "Al", "P", "Al", "P", "Al", "P", "Al", "P", "Al", "P", "P", "P", "P", "P", "Al", "Al", "Al", "Al", "Al", "Al", "Al", "Al", "P", "P", "P", "P", "P", "P", "Al", "P", "Al", "Al", "P", "Al", "Al", "Al", "Al", "P", "P", "Al", "P", "P", "Sb", "Sb", "Sb", "Ta", "Ta", "Ta", "Sb", "Sb", "Sb", "Ta", "Ta", "Ta", "Ta", "Ta", "Ta", "Ta", "Ta", "Ta", "Sb", "Sb", "Sb", "Ta", "Ta", "Ta", "Sb", "Sb", "Sb", "Sb", "Sb", "Sb", "Ta", "Ta", "Ta", "Sb", "Sb", "Sb"], "cartesian_positions_angstrom": [[2.02, 7.936, -16.693], [-5.693, 6.189, -16.661], [2.054, 4.346, -16.583], [-3.247, 4.316, -16.273], [-3.28, 7.926, -16.226], [4.48, 6.253, -16.212], [-0.689, 6.196, -15.835], [-0.736, 2.466, -15.784], [-0.999, 9.831, -15.745], [1.63, 9.788, -14.594], [1.86, 2.429, -14.442], [1.858, 6.259, -14.407], [4.034, 4.407, -14.198], [-3.732, 5.836, -14.123], [3.98, 8.233, -14.05], [-1.306, 4.375, -13.914], [-1.624, 7.834, -13.836], [6.129, 6.275, -13.662], [-3.853, 4.274, -11.826], [1.977, 2.836, -11.616], [1.942, 8.36, -11.591], [3.884, 4.202, -11.616], [-0.057, 4.042, -11.584], [0.084, 9.75, -11.588], [-1.994, 2.676, -11.49], [-1.84, 8.483, -11.29], [1.936, 6.867, -9.737], [-5.776, 6.861, -9.727], [-1.924, 6.819, -9.653], [-3.864, 5.472, -9.72], [0.011, 5.482, -9.697], [5.792, 6.793, -9.598], [3.841, 5.49, -9.655], [0.047, 10.946, -9.628], [1.927, 8.207, -7.752], [1.955, 2.741, -7.749], [-1.93, 8.206, -7.705], [-1.931, 2.753, -7.718], [-3.874, 4.106, -7.78], [0.017, 4.108, -7.759], [3.876, 4.104, -7.737], [0.004, 9.577, -7.704], [-3.875, 5.467, -5.812], [1.941, 6.84, -5.817], [0.003, 0.007, -5.784], [-1.934, 6.824, -5.797], [0.01, 5.469, -5.804], [-1.931, 1.372, -5.8], [3.873, 5.475, -5.797], [1.937, 1.371, -5.819], [-1.935, 8.208, -3.869], [-3.869, 4.104, -3.869], [1.935, 2.736, -3.869], [0.0, 9.576, -3.869], [1.935, 8.208, -3.869], [0.0, 4.104, -3.869], [-1.935, 2.736, -3.869], [3.869, 4.104, -3.869], [-7.738, 5.472, -1.935], [-1.935, 6.84, -1.935], [3.869, 5.472, -1.935], [1.935, 1.368, -1.935], [-3.869, 5.472, -1.935], [1.935, 6.84, -1.935], [0.0, 5.472, -1.935], [-1.935, 1.368, -1.935], [1.935, 2.736, 0.0], [0.0, 9.576, 0.0], [-1.935, 2.736, 0.0], [3.869, 4.104, 0.0], [-1.935, 8.208, 0.0], [-3.869, 4.104, 0.0], [1.935, 8.208, 0.0], [0.0, 4.104, 0.0], [3.869, 5.472, 1.935], [1.935, 1.368, 1.935], [0.0, 5.472, 1.935], [-1.935, 1.368, 1.935], [-7.738, 5.472, 1.935], [-1.935, 6.84, 1.935], [-3.869, 5.472, 1.935], [1.935, 6.84, 1.935], [-1.935, 2.736, 3.869], [3.869, 4.104, 3.869], [1.935, 8.208, 3.869], [0.0, 4.104, 3.869], [1.935, 2.736, 3.869], [0.0, 9.576, 3.869], [-1.935, 8.208, 3.869], [-3.869, 4.104, 3.869], [-0.002, 5.478, 5.794], [-1.938, 1.361, 5.796], [-3.876, 5.469, 5.806], [1.936, 6.84, 5.817], [3.865, 5.468, 5.806], [-5.809, 6.836, 5.807], [-0.003, -0.003, 5.797], [-1.942, 6.837, 5.809], [-0.004, 9.555, 7.727], [3.858, 4.096, 7.752], [-0.008, 4.105, 7.725], [-3.873, 4.098, 7.755], [-1.939, 2.733, 7.715], [1.923, 2.734, 7.734], [-1.949, 8.2, 7.742], [1.936, 8.2, 7.757], [-0.01, 10.933, 9.637], [3.871, 5.46, 9.686], [-0.009, 5.475, 9.65], [-3.894, 5.465, 9.687], [5.795, 6.83, 9.635], [-5.813, 6.831, 9.67], [-1.955, 6.833, 9.692], [1.934, 6.832, 9.718], [0.007, 4.047, 11.534], [-0.022, 9.547, 11.584], [-1.984, 2.725, 11.56], [3.863, 4.115, 11.667], [1.954, 2.739, 11.591], [-1.951, 8.202, 11.63], [-3.903, 4.109, 11.661], [1.917, 8.2, 11.654], [-0.096, 0.263, 13.224], [3.863, 5.618, 13.5], [0.045, 5.398, 13.431], [-1.89, 6.766, 13.52], [5.719, 7.004, 13.526], [-3.916, 5.551, 13.552], [-5.818, 6.92, 13.551], [1.916, 6.985, 13.753], [-0.328, 3.534, 15.598], [-0.312, 10.56, 15.772], [-0.632, 7.105, 15.846], [1.82, 5.498, 15.989], [1.8, 8.567, 16.058], [1.765, 1.658, 16.135], [-3.796, 5.152, 16.37], [3.939, 3.519, 16.339], [4.181, 7.048, 16.51], [-0.945, 1.614, 17.674], [-1.21, 5.198, 17.714], [-1.257, 8.927, 17.764], [1.317, 3.515, 18.141], [-6.403, 5.173, 18.161], [1.3, 7.055, 18.213], [-4.001, 7.066, 18.506], [-3.995, 3.443, 18.59], [3.772, 5.209, 18.614], [-1.393, 7.051, 19.868], [-1.389, 3.403, 19.877], [6.354, 5.278, 19.891], [0.812, 1.601, 20.27], [0.81, 8.9, 20.315], [0.818, 5.229, 20.311], [-4.689, 5.265, 20.602], [3.066, 7.069, 20.619], [3.056, 3.39, 20.594], [-0.351, 1.571, 22.83], [-0.381, 8.924, 22.844], [-0.381, 5.248, 22.828], [-5.859, 5.249, 23.162], [1.869, 7.085, 23.138], [1.875, 3.413, 23.122], [4.07, 5.228, 23.576], [-3.666, 7.053, 23.563], [-3.674, 3.457, 23.555]]}, "structure_relaxed_in_r2scan": {"lattice_angstrom": [[7.738, 5.472, 0.0], [-7.738, 5.472, 0.0], [4.702, 0.95, 41.567]], "species": ["Ta", "Ta", "Ta", "Ta", "Ta", "Ta", "Ta", "Ta", "Ta", "Sb", "Sb", "Sb", "Ta", "Ta", "Ta", "Sb", "Sb", "Sb", "P", "Al", "Al", "P", "P", "P", "Al", "Al", "P", "P", "P", "Al", "Al", "P", "Al", "Al", "Al", "Al", "Al", "Al", "P", "P", "P", "P", "Al", "P", "Al", "P", "Al", "P", "Al", "P", "Al", "P", "Al", "P", "Al", "P", "Al", "P", "Al", "P", "Al", "P", "Al", "P", "Al", "P", "Al", "P", "Al", "P", "Al", "P", "Al", "P", "Al", "P", "Al", "P", "Al", "P", "Al", "P", "Al", "P", "Al", "P", "Al", "P", "Al", "P", "Al", "P", "Al", "P", "Al", "P", "Al", "P", "P", "P", "P", "P", "Al", "Al", "Al", "Al", "Al", "Al", "Al", "Al", "P", "P", "P", "P", "P", "P", "Al", "P", "Al", "Al", "P", "Al", "Al", "Al", "Al", "P", "P", "Al", "P", "P", "Sb", "Sb", "Sb", "Ta", "Ta", "Ta", "Sb", "Sb", "Sb", "Ta", "Ta", "Ta", "Ta", "Ta", "Ta", "Ta", "Ta", "Ta", "Sb", "Sb", "Sb", "Ta", "Ta", "Ta", "Sb", "Sb", "Sb", "Sb", "Sb", "Sb", "Ta", "Ta", "Ta", "Sb", "Sb", "Sb"], "cartesian_positions_angstrom": [[1.962, 7.843, -16.719], [-5.788, 6.144, -16.678], [1.986, 4.288, -16.582], [-3.292, 4.227, -16.29], [-3.311, 7.847, -16.231], [4.451, 6.227, -16.23], [-0.618, 6.105, -15.882], [-0.632, 2.418, -15.858], [-0.982, 9.8, -15.781], [1.624, 9.714, -14.598], [1.874, 2.358, -14.428], [1.826, 6.181, -14.411], [4.017, 4.382, -14.256], [-3.743, 5.765, -14.116], [3.877, 8.172, -13.949], [-1.34, 4.29, -13.974], [-1.61, 7.758, -13.88], [6.114, 6.259, -13.705], [-3.809, 4.333, -11.814], [1.992, 2.832, -11.568], [1.985, 8.372, -11.678], [3.889, 4.194, -11.66], [-0.03, 4.035, -11.592], [0.09, 9.759, -11.566], [-1.999, 2.745, -11.459], [-1.832, 8.478, -11.324], [1.942, 6.899, -9.771], [-5.772, 6.858, -9.7], [-1.923, 6.834, -9.659], [-3.864, 5.474, -9.707], [0.022, 5.498, -9.723], [5.785, 6.812, -9.607], [3.833, 5.502, -9.694], [0.039, 10.96, -9.622], [1.927, 8.208, -7.777], [1.953, 2.757, -7.753], [-1.926, 8.216, -7.721], [-1.926, 2.761, -7.722], [-3.871, 4.109, -7.77], [0.017, 4.128, -7.768], [3.877, 4.119, -7.759], [0.006, 9.588, -7.698], [-3.874, 5.472, -5.815], [1.943, 6.849, -5.823], [0.006, 0.012, -5.785], [-1.934, 6.834, -5.8], [0.011, 5.473, -5.811], [-1.931, 1.377, -5.799], [3.873, 5.475, -5.811], [1.939, 1.38, -5.817], [-1.935, 8.208, -3.869], [-3.869, 4.104, -3.869], [1.935, 2.736, -3.869], [0.0, 9.576, -3.869], [1.935, 8.208, -3.869], [0.0, 4.104, -3.869], [-1.935, 2.736, -3.869], [3.869, 4.104, -3.869], [-7.738, 5.472, -1.935], [-1.935, 6.84, -1.935], [3.869, 5.472, -1.935], [1.935, 1.368, -1.935], [-3.869, 5.472, -1.935], [1.935, 6.84, -1.935], [0.0, 5.472, -1.935], [-1.935, 1.368, -1.935], [1.935, 2.736, 0.0], [0.0, 9.576, 0.0], [-1.935, 2.736, 0.0], [3.869, 4.104, 0.0], [-1.935, 8.208, 0.0], [-3.869, 4.104, 0.0], [1.935, 8.208, 0.0], [0.0, 4.104, 0.0], [3.869, 5.472, 1.935], [1.935, 1.368, 1.935], [0.0, 5.472, 1.935], [-1.935, 1.368, 1.935], [-7.738, 5.472, 1.935], [-1.935, 6.84, 1.935], [-3.869, 5.472, 1.935], [1.935, 6.84, 1.935], [-1.935, 2.736, 3.869], [3.869, 4.104, 3.869], [1.935, 8.208, 3.869], [0.0, 4.104, 3.869], [1.935, 2.736, 3.869], [0.0, 9.576, 3.869], [-1.935, 8.208, 3.869], [-3.869, 4.104, 3.869], [-0.005, 5.483, 5.796], [-1.942, 1.365, 5.791], [-3.878, 5.476, 5.807], [1.932, 6.847, 5.814], [3.861, 5.47, 5.812], [-5.812, 6.847, 5.811], [-0.004, 0.002, 5.801], [-1.944, 6.846, 5.809], [-0.009, 9.574, 7.733], [3.854, 4.113, 7.762], [-0.014, 4.118, 7.726], [-3.879, 4.117, 7.751], [-1.947, 2.746, 7.708], [1.921, 2.746, 7.75], [-1.952, 8.212, 7.748], [1.931, 8.214, 7.754], [-0.018, 10.955, 9.652], [3.868, 5.475, 9.712], [-0.018, 5.497, 9.651], [-3.895, 5.494, 9.686], [5.788, 6.854, 9.624], [-5.82, 6.855, 9.692], [-1.959, 6.864, 9.7], [1.927, 6.845, 9.702], [0.006, 4.073, 11.534], [-0.021, 9.571, 11.588], [-1.986, 2.749, 11.55], [3.851, 4.16, 11.703], [1.96, 2.765, 11.627], [-1.966, 8.236, 11.652], [-3.91, 4.123, 11.632], [1.919, 8.213, 11.635], [-0.114, 0.276, 13.247], [3.805, 5.631, 13.611], [0.046, 5.479, 13.384], [-1.921, 6.773, 13.519], [5.699, 7.019, 13.493], [-3.944, 5.566, 13.503], [-5.838, 6.936, 13.597], [1.857, 7.062, 13.734], [-0.322, 3.562, 15.633], [-0.342, 10.508, 15.805], [-0.62, 7.058, 15.888], [1.926, 5.467, 15.892], [1.796, 8.506, 16.022], [1.753, 1.668, 16.193], [-3.833, 5.113, 16.353], [3.959, 3.451, 16.367], [4.18, 7.021, 16.508], [-0.966, 1.602, 17.697], [-1.328, 5.211, 17.787], [-1.321, 8.863, 17.816], [1.331, 3.527, 18.153], [-6.382, 5.12, 18.16], [1.333, 7.002, 18.218], [-3.933, 7.01, 18.528], [-3.914, 3.444, 18.61], [3.82, 5.169, 18.627], [-1.356, 7.028, 19.944], [-1.337, 3.376, 19.905], [6.397, 5.244, 19.897], [0.831, 1.573, 20.244], [0.823, 8.86, 20.312], [0.831, 5.224, 20.33], [-4.683, 5.223, 20.637], [3.078, 7.042, 20.628], [3.063, 3.368, 20.608], [-0.311, 1.547, 22.848], [-0.326, 8.894, 22.886], [-0.341, 5.218, 22.874], [-5.819, 5.235, 23.253], [1.902, 7.049, 23.182], [1.912, 3.398, 23.163], [4.082, 5.208, 23.566], [-3.644, 7.036, 23.574], [-3.659, 3.425, 23.593]]}}], "run_times": ["structure search with the learned potential PET-MAD (166 atoms): 1,137 s on 16 vCPUs (AMD EPYC).", "r²SCAN relaxation in our DFT code (166 atoms): 257 s on 16 vCPUs (AMD EPYC).", "r²SCAN single point in our DFT code (166 atoms): 1,255 s on 16 vCPUs (AMD EPYC)."]}